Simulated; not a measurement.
{"formula": "PbO", "space_group": "Imm2", "property": "effective masses", "method": {"name": "r²SCAN+rVV10 without spin–orbit coupling or phonons, as the bare bands' conductivity masses, averaged over each edge's carriers at 300 K", "program": "The DFT code and BoltzTraP2 26.3.1", "known_error": "In our tests against HSE06 with spin–orbit coupling, r²SCAN's mean masses were 8% off for the electrons of 12 semiconductors and 13% off for the holes of nine, which were mostly too light."}, "notes": ["A carrier's mass is the harmonic mean over directions.", "The distance to the next band is the least at one k-point, among the states within 0.1 eV of the edge.", "Spin–orbit coupling on its heavy atoms can change the masses markedly.", "Coordinates of k are in the reciprocal axes of the conventional cell.", "The remaining notes are on the crystal's structure and ground state.", "The gap in r²SCAN+rVV10 is typically 20 to 30% too narrow, by our tests."], "caution": "The crystal's structure or ground state is in some doubt; see the notes after the results.", "structure": {"cell": {"a": 3.546, "b": 13.837, "c": 4.684}, "sites": [["Pb", "2a", 0, 0, 0], ["Pb", "4d", 0, 0.3434, -0.0018], ["O", "2b", 0, 0.5, 0.2117], ["O", "4d", 0, 0.1674, 0.8023]], "relaxed_in": "r²SCAN+rVV10", "starting_structure": "a calculated one from the Alexandria database"}, "values": {"electron_mass_mₑ": 0.34, "electron_masses_by_direction_mₑ": {"along b": 0.27, "along a": 0.33, "along c": 0.48}, "electron_density_of_states_mass_mₑ": 0.56, "effective_density_of_conduction_states_at_300_K_per_cm3": 1e+19, "conduction_bottom_at": "zone-boundary point k = (0.5, 0.5, 0)", "distance_to_the_next_conduction_band_eV": 1.04, "hole_mass_mₑ": 1.1, "hole_masses_by_direction_mₑ": {"along a": 0.79, "along b": 1.4, "along c": 1.4}, "hole_density_of_states_mass_mₑ": 1.7, "effective_density_of_valence_states_at_300_K_per_cm3": 5.4e+19, "valence_top_at": "near k = (0.27, 0.06, 0)", "distance_to_the_next_valence_band_eV": 0.5}, "ground_state": {"method": "r²SCAN+rVV10", "program": "dft", "energy_above_hull_meV_per_atom": 109, "magnetic_order": "none"}, "notes_on_the_results": {"notes": ["The remaining notes are on the crystal's structure and ground state.", "The crystal lies 109 meV per atom above another structure of this formula, a measured one (COD 9012701) in space group P4/nmm."]}, "run_times": {"this_property": ["r²SCAN+rVV10 single point with band energies, 2 runs (6 atoms, 80 k-points): 7 s (bands at 1 k-point) and 15 s (bands at 93 k-points) on 4 vCPUs (Intel Xeon).", "r²SCAN+rVV10 single point with band energies, 4 runs (6 atoms, 80 k-points): from 9 s to 16 s (both of those: bands at 320 k-points) on 16 vCPUs (Intel Xeon), summing to 51 s.", "BoltzTraP2, band interpolation and Boltzmann transport (6 atoms, 3 bands, 592 irreducible k-points): 6 s on 4 vCPUs (AMD EPYC).", "Together these used 15 vCPU-minutes."]}}